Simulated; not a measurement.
{"formula": "NbS4", "space_group": "C2/c", "property": "point defect", "of": {"defect": "Nb vacancy"}, "method": {"name": "r²SCAN+rVV10 supercell at one k-point, searched from several starting structures in PBEsol, corrected for its size, and set against HSE06's band edges", "program": "VASP 6.6.1, with our DFT code for the band edges and the permittivity, and pydefect 0.10.1 for the correction", "known_error": "This sort of defect wasn't checked systematically, but donors' levels deeper than 0.1 eV were 0.4 eV from measured ones on average, and anion vacancies' 0.6 eV; formation energies were 0.5 eV off for Schottky and Frenkel pairs, nearly all in halides, and a like calculation of neutral oxygen vacancies was 0.8 eV off."}, "notes": ["Charges from +3 to −3 were calculated, in a supercell of 60 atoms whose images lie 10.5 Å apart. There, at one mean-value k-point, away from Γ, VASP relaxed 17 defect structures with PBEsol, and then, with r²SCAN+rVV10, the best at each charge that the defect held. A relaxation stops, often at its first step in the second functional, once it is predicted to gain under 4 meV more in the first or 8 meV in the second, and that gain is counted. One that runs out of steps may have up to 50 meV left. The size correction (after Kumagai and Oba) uses a static permittivity of 5.1 to 11.8 by axis.", "Two or more of the vacancy's holes can bond the anions around it in many ways, and the search began from few of those. In our tests on cations' vacancies a wider one lowered some states by over 1 eV, and changed the stable charges of 25 of 38, mostly by adding a positive one low in the gap. So at the charges that hold that many holes the energy may be too high, and a stable charge or a level may be missing or wrong."], "caution": "Some of these results are doubtful; see the notes after them.", "structure": {"cell": {"a": 13.261, "b": 10.491, "c": 7.012, "beta": 112.78}, "sites": [["Nb", "8f", 0.133, 0.2516, 0.3828], ["S", "8f", 0.0114, 0.1539, 0.019], ["S", "8f", 0.03, 0.3488, 0.0361], ["S", "8f", 0.2265, 0.3099, 0.7564], ["S", "8f", 0.2474, 0.4407, 0.5558]], "relaxed_in": "r²SCAN+rVV10", "starting_structure": "a guess, made by putting other elements into another crystal's structure, and relaxing or resizing it with learned potentials"}, "values": {"host_band_gap_eV": 1.61, "stable_charges": [0, -1, -2], "further_charges_may_be_stable": true, "transition_levels": [{"charges": "0/-1", "above_valence_band_eV": 0.76, "below_conduction_band_eV": 0.84}, {"charges": "-1/-2", "above_valence_band_eV": 1.36, "below_conduction_band_eV": 0.25}], "formation_energy_with_fermi_level_at_valence_band_top_eV": {"+1": 1.29, "0": 1.24, "-1": 2.0, "-2": 3.36, "-3": 5.22}, "formation_energy_with_fermi_level_in_mid_gap_eV": 1.2, "growth_for_these_energies": {"favours_the_defect": "most", "chemical_potentials_from_elements_at_0_K_eV": {"Nb": -3.89}, "in_equilibrium_with": ["the phases into which the crystal would decompose, in its place", "elemental S", "solid NbS₃ from the Materials Project"]}, "unpaired_electrons": {"0": 1, "-1": 2, "-2": 1}, "capture_of_a_carrier": {"charge_before": 0, "captures": "electron", "zero_phonon_line_eV": 0.84, "relaxation_energy_eV": 0.5, "mean_phonon_energy_meV": 18, "huang_rhys_factor": 27.0, "classical_barrier_to_nonradiative_capture_eV": 0.06, "emission_peak_if_radiative_eV": null, "emission_width_at_300_K_eV": null}}, "ground_state": {"method": "r²SCAN+rVV10", "program": "our DFT code", "energy_above_hull_meV_per_atom": 16, "magnetic_order": "none"}, "notes_on_the_results": {"notes": ["From another starting structure this defect rearranged the whole cell, so a lower form exists, its energies are upper limits, and its levels may be wrong.", "Aligned by the mean electrostatic potential, HSE06's valence-band top lies 0.29 eV below r²SCAN+rVV10's, and its conduction-band bottom 0.22 eV above r²SCAN+rVV10's, whose gap is 1.10 eV with the supercell's settings. Unless it is said below, a deep level stays put while those edges move, so its depth changes by that edge's shift.", "No positive state was found to be stable in the gap (though the crossing (+1/0) lies only 0.06 eV inside the valence band).", "At a charge of 0, with one unpaired electron and 88% of the atoms' spin on four S, its 8 nearest S (at first 2.49 to 2.64 Å away) move by up to 0.3 Å outwards and 0.5 Å inwards, and its nearest Nb (at first 2.89 Å away) moves about 0.05 Å outwards. At a charge of −1, with two unpaired electrons and 91% of the atoms' spin on eight S, its 8 nearest S (at first 2.49 to 2.64 Å away) move by up to 0.3 Å outwards and 0.5 Å inwards, and its nearest Nb (at first 2.89 Å away) moves about 0.15 Å outwards. At a charge of −2, with one unpaired electron and 74% of the atoms' spin on four S, its 8 nearest S (at first 2.49 to 2.64 Å away) move by up to 0.6 Å outwards and 0.8 Å inwards, and its nearest Nb (at first 2.89 Å away) moves by under 0.05 Å on average.", "At a charge of −3 it or the atoms near it can rearrange, but the best such structure that was found misses being stable by 0.26 eV where it comes nearest: its 8 nearest S (at first 2.49 to 2.64 Å away) move by up to 0.7 Å outwards and 0.7 Å inwards, and its nearest Nb (at first 2.89 Å away) moves about 0.1 Å outwards, and two S have formed a bond of 2.48 Å.", "These energies put the crystal 16 meV per atom above its competing phases of other formulas, which is within the functional's error, so it is taken as level with them, which narrows the chemical potentials' range or fixes them.", "At a charge of 0 the defect can capture an electron from the conduction-band bottom, which frees 0.84 eV. The atoms then move, by 7.3 amu^½ Å in mass-weighted distance, and give 0.50 eV to phonons, so the emission peaks at 0.35 eV. By the forces that set off that motion, the phonons' mean energy is 18 meV, and so the Huang–Rhys factor is 27. That makes the band 0.23 eV wide at half its height in the cold, and 0.39 eV at 300 K. The two states' parabolas cross 0.06 eV up, which is the classical barrier to capture without light. Any error in HSE06's gap passes into these energies. Stiff modes rule the phonons' mean energy, so the Huang–Rhys factor is a lower bound. By these energies so much of what the capture frees goes to phonons that it would hardly give light, so its peak and width are only for information. The electron is taken from its band's edge, though by this method it first traps itself in this crystal, by at least 0.22 eV, which would lower the zero-phonon line by as much. In our tests in GaN, this method's emission peaks were 0.15 to 0.9 eV too low.", "That near the conduction-band bottom, and at so high a charge, (−1/−2) may not lie in the gap at all, given the error of the correction for the cell's size.", "The size correction reaches 2.5 eV, so the energy at a charge of −3 is less sure. By this method, the last electron at a charge of −2 is bound hardly more deeply, if at all, than one that traps itself in the perfect crystal, which gains at least 0.22 eV with its self-interaction avoided. So it may belong or pass to the host, and that charge may not be stable. Each charge's spin was chosen at a k-point that splits degenerate levels, and in PBEsol unless another came close there, so a higher one may be the true one.", "The remark that a lower form exists rests on a run at a charge of −5, beyond the charges that were calculated here. So a further charge may be stable, but that doesn't show a lower form at any of these.", "The remaining notes are on the crystal's structure and ground state.", "Learned potentials relaxed some other structures of this formula and put them higher, and DFT didn't calculate them, so one may still be lower.", "At its size, the gap in r²SCAN+rVV10 is typically 20 to 40% too narrow, by our tests, and can be under half the real one."]}, "run_times": {"this_property": ["Our DFT code, r²SCAN single point (20 atoms, 24 k-points): 9 s on 4 vCPUs (AMD EPYC).", "Our DFT code, r²SCAN single point (20 atoms, 96 k-points): 10 s on 16 vCPUs (AMD EPYC).", "Our DFT code, r²SCAN single point with band energies, 2 runs (20 atoms, 24 k-points): 12 s (bands at 68 k-points) and 13 s (bands at 54 k-points) on 16 vCPUs (AMD EPYC).", "Our DFT code, r²SCAN single point with band energies, 2 runs (20 atoms): 16 s (24 k-points, bands at 15 k-points) and 16 s (45 k-points, bands at 4 k-points) on 4 vCPUs (AMD EPYC).", "Our DFT code, HSE06 single point with band energies (20 atoms, 36 k-points, bands at 5 k-points): 2.7 min on 32 vCPUs (AMD EPYC).", "Our DFT code, r²SCAN DFPT Γ-point phonons, permittivity and Born charges with their ground state (20 atoms, 60 k-points, further k-points of its own for the field's response): 2.2 min on 16 vCPUs (AMD EPYC).", "pydefect, finite-size charge corrections, 21 runs: 2 to 3 s each on 4 vCPUs, summing to 43 s.", "Its runs, timed or not, include those on the perfect crystal, and any on an element, but not those behind its hull of competing phases."]}}